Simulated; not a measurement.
{"formula": "YPd5As", "space_group": "P4/mmm", "property": "relaxed structure and formation energy", "method": {"name": "r²SCAN", "program": "dft", "known_error": "On alloys and other crystals with few anions or none in our tests, it missed measured formation enthalpies by 0.05 eV per atom and volumes by 1.5% on average. Its competing phases and elements may have used one too. Put on one zero, their energies agreed within 0.13 meV per atom in nine of ten, but about one magnetic run in fifty ended in another state."}, "notes": ["A learned potential took the relaxation's first steps, and DFT finished it. No distortion of lower symmetry was looked for, except any that an order of spins or orbitals brings, so the crystal may be unstable against one.", "The hull is built from a list of measured and predicted phases of these elements, in the same method. Most of those were relaxed by a learned potential and then loosely by DFT, which in a few left the potential's cell as it was.", "In our tests the cohesive energies of 22 transition metals missed by 0.4 eV per atom on average, and a compound carries its elements' errors in proportion.", "The states at the Fermi level are averaged over about 0.1 eV.", "A label such as Pd1 counts that element's sites, in the structure's order.", "The formation energy is relative to hcp Y (ferromagnetic in r²SCAN, unlike the real metal; the moments lower that metal by about 40 meV per Y atom), fcc Pd (ferromagnetic in r²SCAN, unlike the real metal; the moments lower that metal by about 10 meV per Pd atom) and black As (not its usual form).", "Our list of phases has no other structure of this formula, so none was compared."], "structure": {"cell": {"a": 4.08, "c": 7.109}, "sites": [["Y", "1a", 0, 0, 0], ["Pd", "1c", 0.5, 0.5, 0], ["Pd", "4i", 0, 0.5, 0.2924], ["As", "1d", 0.5, 0.5, 0.5]], "relaxed_in": "r²SCAN", "before_relaxation": {"source": "a calculated one from the Alexandria database", "space_group": "P4/mmm", "cell": {"a": 4.115, "c": 7.173}, "sites": [["Y", "1a", 0, 0, 0], ["Pd", "1c", 0.5, 0.5, 0], ["Pd", "4i", 0, 0.5, 0.2926], ["As", "1d", 0.5, 0.5, 0.5]]}}, "values": {"formation_energy_eV_per_atom": -0.723, "energy_above_hull_meV_per_atom": 0, "cohesive_energy_eV_per_atom": 4.65, "band_gap_eV": 0.0, "states_at_fermi_level_per_eV_per_atom": 0.3, "unenhanced_sommerfeld_coefficient_mJ_per_K2_per_mol_of_atoms": 0.71, "density_g_per_cm3": 9.77, "volume_Å3_per_atom": 16.9, "magnetic_order": "none", "dimensions_of_bonding": 3, "is_polar": false, "nearest_neighbours_Å": {"Pd–As": 2.52, "Y–Pd": 2.88}, "neighbours": {"Y": "12 Pd (4 at 2.88 and 8 at 2.91 Å) [cuboctahedron]", "Pd1": "4 Y at 2.88 Å and 8 Pd at 2.91 Å [cuboctahedron]", "Pd2": "2 As at 2.52 Å (108° apart), 7 Pd (4 at 2.88, 2 at 2.91 and 1 at 2.95 Å) and 2 Y at 2.91 Å", "As": "8 Pd at 2.52 Å [AsPd₈ cube]"}, "lowest_mixture_of_other_formulas": [{"formula": "Y2Pd8As", "space_group": "P4/mmm", "share_of_atoms": 0.691, "formation_energy_eV_per_atom": -0.795, "structure_is_by_analogy": true}, {"formula": "Pd3As", "space_group": "I-4", "share_of_atoms": 0.229, "formation_energy_eV_per_atom": -0.368, "structure_is_from": "the Materials Project"}, {"formula": "Y3Pd7As4", "space_group": "C2/m", "share_of_atoms": 0.08, "formation_energy_eV_per_atom": -0.984, "structure_is_from": "Alexandria"}], "energy_above_that_mixture_meV_per_atom": -11}, "notes_on_the_results": {"notes": ["The relaxed crystal is itself among the listed phases, one from Alexandria.", "No lower state came from starting with parallel spins."]}, "run_times": {"relaxation_and_ground_state": ["The learned potential PET-MAD, first guess at the structure, which DFT may not use (7 atoms): 17 s on 4 vCPUs (Intel Xeon).", "r²SCAN single point, 5 runs (7 atoms): from 9 s (72 k-points, spin-polarised) to 18 s (294 k-points, spin-polarised, light settings) on 4 vCPUs (AMD EPYC), summing to 62 s.", "r²SCAN relaxation (7 atoms, 405 k-points, 6 steps): 22 s on 4 vCPUs (AMD EPYC).", "r²SCAN single point with band energies (7 atoms, 384 k-points, bands at 175 k-points): 15 s on 4 vCPUs (AMD EPYC).", "Together these used 7.7 vCPU-minutes."]}}